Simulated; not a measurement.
{"formula": "CaAg2O4", "space_group": "I4_1/a", "property": "point defect", "of": {"defect": "interstitial H"}, "method": {"name": "DD-RSH-CAM supercell at one k-point, with the atoms held where r²SCAN left them after a search in PBEsol, and corrected for its size", "program": "VASP 6.6.1, with our DFT code for the band gap and the permittivities, and pydefect 0.10.1 for the correction"}, "notes": ["Charges from +1 to −1 were calculated, in a supercell of 70 atoms whose images lie 10.1 Å apart. There, at one mean-value k-point, away from Γ, VASP relaxed eleven defect structures with PBEsol, and then, with r²SCAN, the best at each charge that the defect held. A relaxation stops, often at its first step in the second functional, once it is predicted to gain under 4 meV more in the first or 8 meV in the second, and that gain is counted. One that runs out of steps may have up to 50 meV left. The size correction (after Kumagai and Oba) uses a static permittivity of 10.5 to 13.5 by axis.", "Only its likeliest places were calculated, so a lower one may have been missed. Only the nearest neighbours are listed, so longer bonds may be left out.", "In our tests on nine oxides of Zn, Cd or main-group metals, DD-RSH-CAM's gap was always wider than the measured one, by 0.7 eV on average. So this gap may be too wide, and levels may lie nearer one edge or both than is given.", "The remaining notes are on the crystal's structure and ground state.", "In our tests on oxides and fluorides of Cu or Ag that is beyond divalent, the gap in r²SCAN was typically 45 to 65% narrower than HSE06's, which may itself be too wide."], "caution": "The crystal's structure or ground state is in some doubt; see the notes after the results.", "structure": {"origin_choice": 2, "cell": {"a": 5.939, "c": 10.056}, "sites": [["Ag", "8c", 0, 0, 0], ["Ca", "4b", 0, 0.25, 0.625], ["O", "16f", 0.1488, 0.0456, 0.8233]], "relaxed_in": "r²SCAN", "starting_structure": "a calculated one from the Materials Project"}, "values": {"host_band_gap_eV": 2.97, "stable_charges": [1, 0], "further_charges_may_be_stable": true, "transition_levels": [{"charges": "+1/0", "above_valence_band_eV": 1.99, "below_conduction_band_eV": 0.98}]}, "ground_state": {"method": "r²SCAN", "program": "our DFT code", "energy_above_hull_meV_per_atom": 0, "magnetic_order": "none"}, "notes_on_the_results": {"notes": ["VASP then ran DD-RSH-CAM on three of the defect's structures and on the perfect cell, with the atoms held. Those are the states that were stable in r²SCAN or might become so, and the hybrid hasn't tested any other charge. The valence-band top is the perfect cell's highest level, moved by r²SCAN's step from its k-point to the true top, and the gap of 3.0 eV is DD-RSH-CAM's by our DFT code. DD-RSH-CAM's share of exact exchange falls from 100% at short range to 14% at long range, which is the inverse of the crystal's electronic permittivity, and is half way between at 0.3 Å.", "As the Fermi level rises through the gap, the defect's charge goes from +1 to 0. (+1/0) lies 1.99 eV above the valence-band top and 0.98 eV below the conduction-band bottom. No negative state was found to be stable in the gap (but no starting structure put a second electron into the first one's distortion).", "Counting from the valence-band top, the study from r²SCAN's energies, in HSE06's gap of 2.5 eV, has (+1/0) at 1.78 eV. That puts (+1/0) 0.70 eV below HSE06's conduction-band bottom. That study's energy at a charge of 0 isn't plain r²SCAN's, whose self-interaction tends to spread a carrier. The trapped electron's energy is taken from its orbital, as calculated in the same structure without that carrier. Not all of that study's levels are settled.", "At a charge of +1, it has 1 O at 1.00 Å. At a charge of 0, with one unpaired electron and 62% of the atoms' spin on one Ag and one O, it has 1 O at 1.00 Å.", "With self-interaction taken out, the study in r²SCAN traps an electron 0.70 eV from the conduction-band bottom, at a charge of 0. Methods can differ by half an eV or more on such a carrier, even on one structure.", "The remaining notes are on the crystal's structure and ground state.", "Learned potentials relaxed some other structures of this formula and put them higher, and DFT didn't calculate them, so one may still be lower."], "on_the_method": {"known_error": "This sort of defect wasn't checked systematically, but donors' levels deeper than 0.1 eV were 0.4 eV from measured ones on average, and anion vacancies' 0.2 eV."}}, "run_times": {"this_property": ["Our DFT code, r²SCAN DFPT permittivity and Born charges with their ground state (14 atoms, 128 k-points, further k-points of its own for the field's response): 43 s on 4 vCPUs (Intel Xeon 6975P-C).", "Our DFT code, RPA@r²SCAN dielectric matrix at one q-point with its ground state (14 atoms, 4 k-points, 740 empty bands, 150 eV screening cutoff): 21 s on 16 vCPUs (Intel Xeon).", "Our DFT code, DD-RSH-CAM single point (14 atoms, 5×5×5 k-mesh): 37 s on 16 vCPUs (AMD EPYC).", "Our DFT code, DD-RSH-CAM's screened stand-in single point with band energies (14 atoms, 5×5×5 k-mesh, bands at 2 k-points): 4.1 min on 16 vCPUs (Intel Xeon).", "Our DFT code, r²SCAN single point (14 atoms, 4×4×4 k-mesh): 6 s on 4 vCPUs (Intel Xeon Platinum 8488C).", "Our DFT code, HSE06 single point with band energies (14 atoms, 5×5×5 k-mesh, bands at 2 k-points): 89 s on 16 vCPUs (Intel Xeon).", "Our DFT code, r²SCAN single point with band energies (14 atoms, 5×5×5 k-mesh, bands at 4 k-points): 15 s on 4 vCPUs (Intel Xeon).", "Our DFT code, r²SCAN DFPT Γ-point phonons, permittivity and Born charges with their ground state (14 atoms, 128 k-points, further k-points of its own for the field's response): 41 s on 16 vCPUs (AMD EPYC).", "pydefect, finite-size charge corrections, 20 runs: 2 to 4 s each on 4 vCPUs (AMD EPYC), summing to 51 s.", "Its runs, timed or not, include those on the perfect crystal, and the semilocal search for the defect's structures."]}}